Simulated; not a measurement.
{"formula": "Co2Ir3", "space_group": "R-3m", "property": "optical response and colour of a metal", "method": {"name": "r²SCAN", "program": "dft", "known_error": "In our tests on 21 metals, its reflectance near 633 nm missed the measured one by 4 percentage points in the median, but by 19 to 28 in copper, TiN and AuAl₂, and in an earlier test by 38 in VN."}, "notes": ["The spectrum is that of independent particles, without local fields or spin–orbit coupling. The free electrons' damping isn't calculated, but taken as 0.1 eV. The transitions between bands are smeared by 0.1 eV, and their lifetimes, which would smooth peaks and dips, are left out.", "A reflectance is a flat surface's at normal incidence, and the colour is that of its mirror reflection in daylight. They and ε are means over polarisations. The film is free-standing and has that mean ε, and the sunlight is AM1.5G. The sphere is far smaller than the wavelength, and a value for a range is a mean over photon energy.", "These are the figures of the magnetic order that is given, and can change much with that order. The plasma energy and colour can be far off if the moments are false.", "The lowest plasmon is taken as the first energy at which ε₁ rises through zero with an ε₂ under 2, or under 5 if that zero is sharp.", "The remaining notes are on the crystal's structure and ground state.", "r²SCAN puts the magnetic metals Cr, Fe and Co too low in energy beside many of their compounds, so one that has been made can seem unstable, most of all where that element is among its competing phases.", "r²SCAN can give a metal moments that are too large, or that the real one lacks, and can choose the wrong order."], "structure": {"cell": {"a": 2.668, "c": 31.848}, "sites": [["Co", "6c", 0, 0, 0.3991], ["Ir", "3a", 0, 0, 0], ["Ir", "6c", 0, 0, 0.2027]], "relaxed_in": "r²SCAN", "starting_structure": "a calculated one from the Alexandria database"}, "values": {"unscreened_plasma_energy_of_free_electrons_eV": 6.51, "least_unscreened_plasma_energy_over_polarisations_eV": 3.69, "polarisation_of_plasmon_and_onset": "across c", "lowest_plasmon_eV": null, "interband_onset_eV": null, "reflectance_percent": {"450 nm": 68, "550 nm": 74, "633 nm": 77, "650 nm": 77}, "permittivity_at_633_nm": {"ε1": -26, "ε2": 30}, "interband_ε2": {"0.5 eV": 163, "0.75 eV": 99, "1 eV": 84, "1.25 eV": 63, "1.5 eV": 52, "2 eV": 28, "3 eV": 17, "5 eV": 6.4}, "plasmonic_quality_−ε1/ε2_at_633_nm": 0.86, "colour_CIELAB": {"L*": 89, "a*": 0, "b*": 5, "C*": 5}, "sunlight_absorbed_by_an_opaque_piece_percent": 23, "daylight_through_a_10_nm_film_percent": 13, "width_of_hyperbolic_range_eV": 0.0, "absorption_of_a_small_sphere_in_water_um2_per_um3": {"400 to 700 nm": 9.6, "700 to 1350 nm": 1.9}, "mean_interband_ε2_from_800_to_2500_nm": 84}, "ground_state": {"method": "r²SCAN", "program": "dft", "energy_above_hull_meV_per_atom": 39, "magnetic_order": "antiferromagnetic"}, "notes_on_the_results": {"notes": ["The free electrons' plasma energy is 6.51 eV (7.5 across c and 3.7 along c). The plasmon is given for light polarised across c, where the crystal conducts best. That polarisation's ε₁ first rises through zero at 7.76 eV, but with an ε₂ of 3.5 that is too damped to count as a plasmon. With such a loss a zero counts only if its width is under a fifth of its energy, and this one's width is 2.93 eV. That polarisation has no plasmon up to 24 eV.", "For light polarised across c, the ε₂ of the transitions between bands is already over 1 at 0.3 eV, the lowest energy that is looked at, so no onset is given.", "At 633 nm, depending on the polarisation, it reflects 79% across c and 74% along c, a contrast of 4 points by the unrounded values.", "The absorption of a small sphere of it in water has no strong, clear peak between 0.5 and 5 eV, but rises to 76 μm² per μm³ by 5 eV. The sphere's plasmon needs ε₁ near −3.5 and a small ε₂.", "From 7.77 eV to 8 eV, the highest that is looked at, ε₁ is negative for one polarisation and positive for another, and that is the widest of several such stretches. But to count as hyperbolic it has to be larger in size than ε₂ in both, and no such range is 0.05 eV wide. Within that stretch it comes nearest at 7.85 eV, where ε is 0.16 + 3.7i across c and −0.16 + 3.7i along c."]}, "run_times": {"this_property": ["r²SCAN single point with independent-particle optics (5 atoms, 1,568 k-points, 47 empty bands, spin-polarised): 13 min on 4 vCPUs (AMD EPYC)."]}}